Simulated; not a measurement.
{"formula": "FeCoB", "space_group": "Fmmm", "property": "relaxed structure and formation energy", "method": {"name": "r²SCAN", "program": "dft", "known_error": "On magnetic metals in our tests, it missed measured formation enthalpies by 0.08 eV per atom and volumes by 2% on average. Its competing phases and elements may have used one too. Put on one zero, their energies agreed within 0.13 meV per atom in nine of ten, but about one magnetic run in fifty ended in another state."}, "notes": ["A learned potential took the relaxation's first steps, and DFT finished it. No distortion of lower symmetry was looked for, except any that an order of spins or orbitals brings, so the crystal may be unstable against one.", "The hull is built from a list of measured and predicted phases of these elements, in the same method. Most of those were relaxed by a learned potential and then loosely by DFT, which in a few left the potential's cell as it was.", "In our tests the cohesive energies of 22 transition metals missed by 0.4 eV per atom on average, and a compound carries its elements' errors in proportion.", "The states at the Fermi level are averaged over about 0.1 eV.", "Our list of phases has no other structure of this formula, so none was compared.", "The relaxed crystal is itself among the listed phases, one from the Materials Project.", "r²SCAN puts the magnetic metals Cr, Fe and Co too low in energy beside many of their compounds, so one that has been made can seem unstable, most of all where that element is among its competing phases. In our tests, the formation energies of CoSb, Co₂P, Zr₂Co, HfCo₂, FeGe, FeSi and Cr₃Si lay about 0.1 to 0.2 eV per atom above measured ones, but those of Pt's alloys with Cr or Fe (CrPt₃, FePt, FePt₃ and Fe₃Pt) lay about as far below.", "r²SCAN can give a metal moments that are too large, or that the real one lacks, and can choose the wrong order."], "values": {"formation_energy_eV_per_atom": -0.213, "energy_above_hull_meV_per_atom": 45, "cohesive_energy_eV_per_atom": 5.41, "band_gap_eV": 0.0, "states_at_fermi_level_per_eV_per_atom": 0.51, "unenhanced_sommerfeld_coefficient_mJ_per_K2_per_mol_of_atoms": 1.2, "density_g_per_cm3": 7.87, "volume_Å3_per_atom": 8.83, "magnetic_order": "ferromagnetic", "kind_of_order_is_decided_in_this_method": true, "net_moment_μB_per_formula_unit": 3.67, "dimensions_of_bonding": 3, "is_polar": false, "nearest_neighbours_Å": {"B–B": 2.08, "Co–B": 2.14, "Fe–B": 2.16}, "neighbours": {"Fe": "4 B at 2.16 Å, 3 Fe (1 at 2.33 and 2 at 2.41 Å) and 8 Co (4 at 2.66 and 4 at 2.67 Å)", "Co": "4 B at 2.14 Å, 3 Co (1 at 2.39 and 2 at 2.40 Å) and 8 Fe (4 at 2.66 and 4 at 2.67 Å)", "B": "2 B at 2.08 Å, 4 Co at 2.14 Å and 4 Fe at 2.16 Å"}, "lowest_mixture_of_other_formulas": [{"formula": "CoB", "space_group": "Pnma", "share_of_atoms": 0.4, "formation_energy_eV_per_atom": -0.287, "structure_is_from": "the Materials Project"}, {"formula": "Fe3B2", "space_group": "P4/mbm", "share_of_atoms": 0.333, "formation_energy_eV_per_atom": -0.254, "structure_is_from": "OQMD"}, {"formula": "FeCo", "space_group": "Pm-3m", "share_of_atoms": 0.267, "formation_energy_eV_per_atom": -0.219, "structure_is_from": "the Materials Project"}], "energy_above_that_mixture_meV_per_atom": 45}, "structure": {"cell": {"a": 4.163, "b": 7.084, "c": 7.185}, "sites": [["Fe", "8h", 0, 0.1645, 0], ["Co", "8i", 0, 0, 0.3334], ["B", "8f", 0.25, 0.25, 0.25]], "relaxed_in": "r²SCAN", "before_relaxation": {"source": "a calculated one from the Materials Project", "space_group": "Fmmm", "cell": {"a": 4.196, "b": 7.055, "c": 7.196}, "sites": [["Fe", "8h", 0, 0.1646, 0], ["Co", "8i", 0, 0, 0.3347], ["B", "8f", 0.25, 0.25, 0.25]]}}, "notes_on_the_results": {"notes": ["The formation energy is relative to ferromagnetic bcc Fe, ferromagnetic fcc Co (lower in r²SCAN than its usual form) and α-rhombohedral B."]}, "run_times": {"relaxation_and_ground_state": ["The learned potential PET-OMat, first guess at the structure, which DFT may not use (6 atoms): 11 s on 4 vCPUs (Intel Xeon).", "r²SCAN single point, 19 runs: from 4 s (6 atoms, 6×6×6 k-mesh, spin-polarised) to 33 s (12 atoms, 432 k-points, spin-polarised, light settings) on 4 vCPUs, summing to 5.6 min.", "r²SCAN single point, 5 runs (12 atoms, 432 k-points, spin-polarised, light settings): 7 to 14 s each on 16 vCPUs, summing to 49 s.", "r²SCAN relaxation, 3 runs (spin-polarised): from 19 s (6 atoms, 9×9×9 k-mesh, 6 steps) to 35 s (12 atoms, 360 k-points, 7 steps) on 4 vCPUs, summing to 86 s.", "r²SCAN relaxation (12 atoms, 378 k-points, spin-polarised, 6 steps): 37 s on 16 vCPUs (AMD EPYC).", "r²SCAN single point, 2 runs (spin-polarised, light settings): 57 s (12 atoms, 432 k-points) and 3.2 min (6 atoms, 864 k-points) on 4 vCPUs (Intel Xeon).", "r²SCAN single point (6 atoms, 864 k-points, spin-polarised, light settings): 53 s on 16 vCPUs (AMD EPYC).", "r²SCAN single point (12 atoms, 432 k-points, spin-polarised, light settings): 2.7 min on 32 vCPUs (Intel Xeon).", "r²SCAN single point, with its SCF unconverged, 2 runs (spin-polarised, light settings): 11 min (6 atoms, 864 k-points) and 16 min (12 atoms, 432 k-points) on 4 vCPUs (Intel Xeon).", "r²SCAN single point with band energies (6 atoms, 12×12×12 k-mesh, bands at 621 k-points, spin-polarised): 30 s on 16 vCPUs (Intel Xeon).", "Together these used 4.8 vCPU-hours."]}}